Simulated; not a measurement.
{"formula": "Co2NiSb6", "space_group": "P-31m", "property": "orbital make-up of the electronic states", "method": {"name": "r²SCAN, with Löwdin's projections of the states", "program": "our DFT code", "known_error": "In our tests on 61 crystals, our DFT code and VASP agreed within 0.05 eV on a centre and 1 point on a share nine times in ten, but another choice of orbitals often changes a share by 10 to 60% of itself, and typically moves a centre by 0.1 eV, or by 0.3 for an early metal's d and 0.7 for a metal's p."}, "notes": ["Our DFT code projects the states on free atoms' orbitals, made orthogonal by Löwdin's method, and our own script averages over energy, so counts and shares are approximate.", "A shell's centre is the mean energy of the middle 80% of its filled states, over all its element's atoms, and its marks are the means around their 10% and 90% points. Its count includes its share of the bonds, so a formally empty shell has one too.", "Energies are from the Fermi level, and states are counted down to −12 eV, or −17 for Sb 5s and Sb 5p. A shell may have gaps between its marks, so its centre is a mean and needn't be a level. Weight in a distant band can pull a mark far out, and the centre too.", "Densities of states are of both spins, and are converged to about 5%, except beside narrow peaks and in dips. Those at the Fermi level are averaged over about 0.1 eV, so beside a steep edge they take in its tail.", "The rest of the states lies in shells that aren't named, such as most elements' outer s, or in no orbital, as between the atoms. Most metals' empty p shells aren't projected on, so their neighbours' counts and shares take in part of that weight.", "These states are calculated without spin–orbit coupling, which would split Sb 5p.", "The remaining notes are on the crystal's structure and ground state.", "r²SCAN puts the magnetic metals Cr, Fe and Co too low in energy beside many of their compounds, so one that has been made can seem unstable, most of all where that element is among its competing phases."], "structure": {"cell": {"a": 6.493, "c": 5.126}, "sites": [["Co", "2c", "1/3", "2/3", 0], ["Ni", "1b", 0, 0, 0.5], ["Sb", "6k", 0.3489, 0, 0.2583]], "relaxed_in": "r²SCAN", "starting_structure": "a calculated one from the Alexandria database"}, "values": {"filled_shells": {"Co 3d": {"electrons_per_atom": 8.1, "centre_eV": -1.64, "lower_mark_eV": -3.3, "upper_mark_eV": -0.6}, "Ni 3d": {"electrons_per_atom": 8.9, "centre_eV": -2.29, "lower_mark_eV": -3.6, "upper_mark_eV": -1.5}, "Sb 5s": {"electrons_per_atom": 1.7, "centre_eV": -9.26, "lower_mark_eV": -11.5, "upper_mark_eV": -4.7}, "Sb 5p": {"electrons_per_atom": 3.3, "centre_eV": -3.15, "lower_mark_eV": -7.1, "upper_mark_eV": -0.8}}, "states_at_the_fermi_level_per_eV_per_atom": 0.48, "mean_states_per_eV_per_atom_in_ranges_from_the_fermi_level": {"−1.5 to 0 eV": 1.0, "−0.3 to 0 eV": 0.52, "0 to 0.3 eV": 0.43, "0 to 1.5 eV": 0.38}, "shares_at_the_fermi_level_percent": {"Sb 5p": 57, "Co 3d": 31, "Ni 3d": 4, "Sb 5s": 3, "the rest": 5}, "states_at_the_fermi_level_per_eV_per_atom_of_its_element": {"Co 3d": 0.65, "Ni 3d": 0.18, "Sb 5s": 0.023, "Sb 5p": 0.41}}, "ground_state": {"method": "r²SCAN", "program": "our DFT code", "energy_above_hull_meV_per_atom": 107, "magnetic_order": "none"}, "notes_on_the_results": {"notes": ["Within 1.5 eV of the Fermi level the density of states, per eV and atom and averaged over about 0.1 eV, is highest (1.78) at −1.35 eV. It stays above half of that from −2.83 to −0.88 eV, which reaches beyond those 1.5 eV. Within 1.5 eV of the Fermi level it is lowest (0.28) at +0.75 eV."]}, "run_times": {"this_property": ["Our DFT code, r²SCAN single point with density of states (9 atoms, 7×7×7 k-mesh, 1,872-point k-mesh for the density of states): 24 s on 16 vCPUs (Intel Xeon)."]}}